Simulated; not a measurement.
{"series": "The cleavage of fluorite-type CoSi2", "what_changes": "the plane", "about": "These values are gathered from the members' own records, and the series may have further members that aren't given here. A pair of members is compared in the methods that have both. The methods disagree on it if two put it in opposite orders, each by more than any stated margin, and it's otherwise too close to tell if one is within that margin. Signs are counted likewise. A percentage is null where the mean size is within the margin. Agreement between methods doesn't show that they're right.", "quantities": [{"quantity": "the lowest relaxed work of separation, in J/m²", "methods_and_checks": ["The work of separation is the energy to part the crystal at a cut, per unit area, and so is the sum of the two new faces' energies. The rigid one moves the two sides apart with no atom relaxed, and the traction is its slope with the opening. r²SCAN relaxed a member in VASP 6.6.1 (a patched build), and any other functional is a single point on its structures, strained to its own lattice but for HSE06 and r²SCAN+rVV10. The main method missed its check against published measurements, most of them taken from abstracts or at second hand: Griffith's toughness was off by 64% (1.3 MPa√m) at the median of 12 measured planes of metallic crystals, and too low in 9, as plastic flow adds to the real one, and the order was right in 60% of the pairs whose measurements differ by over 30%. The plane of lowest toughness was one that is seen to cleave most readily in 36 of 47 crystals."], "members": [{"member": "(1 1 1)", "r2SCAN": 3.35, "PBEsol": 3.42, "RPBE": 2.62, "r2SCAN+rVV10": 3.84}, {"member": "(1 0 0)", "note": "From either of two starts, a single point for PBEsol's value kept under half the moments of the state that it repeats, so it may be another magnetic state's. From either of two starts, a single point for RPBE's value kept under half the moments of the state that it repeats, so it may be another magnetic state's. r²SCAN gave the host's atoms at the faces moments of up to 1.16 μB, though the crystal isn't a magnet. It tends to overstate metals' magnetism.", "r2SCAN": 4.93, "PBEsol": 5.12, "RPBE": 4.04, "r2SCAN+rVV10": 5.45}, {"member": "(1 1 0)", "r2SCAN": 3.89, "PBEsol": 3.98, "RPBE": 3.09, "r2SCAN+rVV10": 4.38}, {"member": "(3 1 1)", "note": "From either of two starts, a single point for r²SCAN's value kept under half the moments of the state that it repeats, so it may be another magnetic state's. From either of two starts, a single point for PBEsol's value kept under half the moments of the state that it repeats, so it may be another magnetic state's. From either of two starts, a single point for RPBE's value kept under half the moments of the state that it repeats, so it may be another magnetic state's. From either of two starts, a single point for r²SCAN+rVV10's value kept under half the moments of the state that it repeats, so it may be another magnetic state's. r²SCAN gave the host's atoms at the faces moments of up to 0.9 μB, though the crystal isn't a magnet. It tends to overstate metals' magnetism.", "r2SCAN": 4.38, "PBEsol": 4.32, "RPBE": 3.54, "r2SCAN+rVV10": 4.83}, {"member": "(2 1 0)", "note": "No wider cell was searched. From either of two starts, a single point for PBEsol's value kept under half the moments of the state that it repeats, so it may be another magnetic state's. From either of two starts, a single point for RPBE's value kept under half the moments of the state that it repeats, so it may be another magnetic state's. r²SCAN gave the host's atoms at the faces moments of up to 0.83 μB, though the crystal isn't a magnet. It tends to overstate metals' magnetism.", "r2SCAN": 4.31, "PBEsol": 4.34, "RPBE": 3.49, "r2SCAN+rVV10": 4.79}, {"member": "(2 1 1)", "note": "No wider cell was searched.", "r2SCAN": 4.17, "PBEsol": 4.18, "RPBE": 3.27, "r2SCAN+rVV10": 4.66}, {"member": "(3 1 0)", "note": "No wider cell was searched. From either of two starts, a single point for PBEsol's value kept under half the moments of the state that it repeats, so it may be another magnetic state's. From either of two starts, a single point for RPBE's value kept under half the moments of the state that it repeats, so it may be another magnetic state's. The clean slab's relaxation reaches its held middle, whose bonds changed by up to 2.7% and whose forces reach 0.8 eV/Å. So a thicker slab may give a lower work. r²SCAN gave the host's atoms at the faces moments of up to 0.94 μB, though the crystal isn't a magnet. It tends to overstate metals' magnetism. ", "r2SCAN": 4.36, "PBEsol": 4.41, "RPBE": 3.53, "r2SCAN+rVV10": 4.83}], "agreement": {"margin": 0.03, "all methods": {"on_each_member's_sign": {"agree": 7, "disagree": 0}, "on_each_pair's_order": {"agree": 19, "disagree": 0, "too_close_to_tell": 2}}, "PBEsol against r2SCAN": {"on_each_member's_sign": {"agree": 7, "disagree": 0}, "on_each_pair's_order": {"agree": 19, "disagree": 0, "too_close_to_tell": 2}, "mean_difference": 0.0543, "mean_absolute_difference_as_percent_of_the_mean_size": 1.7, "mean_absolute_difference_in_changes_between_members_as_percent_of_their_mean_size": 16.1}, "RPBE against r2SCAN": {"on_each_member's_sign": {"agree": 7, "disagree": 0}, "on_each_pair's_order": {"agree": 20, "disagree": 0, "too_close_to_tell": 1}, "mean_difference": -0.83, "mean_absolute_difference_as_percent_of_the_mean_size": 19.8, "mean_absolute_difference_in_changes_between_members_as_percent_of_their_mean_size": 12.0}, "r2SCAN+rVV10 against r2SCAN": {"on_each_member's_sign": {"agree": 7, "disagree": 0}, "on_each_pair's_order": {"agree": 20, "disagree": 0, "too_close_to_tell": 1}, "mean_difference": 0.484, "mean_absolute_difference_as_percent_of_the_mean_size": 11.5, "mean_absolute_difference_in_changes_between_members_as_percent_of_their_mean_size": 4.4}}}, {"quantity": "the rigid work of separation, in J/m²", "methods_and_checks": ["The work of separation is the energy to part the crystal at a cut, per unit area, and so is the sum of the two new faces' energies. The rigid one moves the two sides apart with no atom relaxed, and the traction is its slope with the opening. r²SCAN relaxed a member in VASP 6.6.1 (a patched build), and any other functional is a single point on its structures, strained to its own lattice but for HSE06 and r²SCAN+rVV10. The main method missed its check against published measurements, most of them taken from abstracts or at second hand: Griffith's toughness was off by 64% (1.3 MPa√m) at the median of 12 measured planes of metallic crystals, and too low in 9, as plastic flow adds to the real one, and the order was right in 60% of the pairs whose measurements differ by over 30%. The plane of lowest toughness was one that is seen to cleave most readily in 36 of 47 crystals."], "members": [{"member": "(1 1 1)", "r2SCAN": 3.46, "PBEsol": 3.52, "RPBE": 2.71, "r2SCAN+rVV10": 3.95}, {"member": "(1 0 0)", "note": "From either of two starts, a single point for PBEsol's value kept under half the moments of the state that it repeats, so it may be another magnetic state's. From either of two starts, a single point for RPBE's value kept under half the moments of the state that it repeats, so it may be another magnetic state's. r²SCAN gave the host's atoms at the faces moments of up to 1.16 μB, though the crystal isn't a magnet. It tends to overstate metals' magnetism.", "r2SCAN": 5.24, "PBEsol": 5.31, "RPBE": 4.24, "r2SCAN+rVV10": 5.75}, {"member": "(1 1 0)", "r2SCAN": 3.95, "PBEsol": 4.02, "RPBE": 3.14, "r2SCAN+rVV10": 4.45}, {"member": "(3 1 1)", "note": "From either of two starts, a single point for r²SCAN's value kept under half the moments of the state that it repeats, so it may be another magnetic state's. From either of two starts, a single point for PBEsol's value kept under half the moments of the state that it repeats, so it may be another magnetic state's. From either of two starts, a single point for RPBE's value kept under half the moments of the state that it repeats, so it may be another magnetic state's. From either of two starts, a single point for r²SCAN+rVV10's value kept under half the moments of the state that it repeats, so it may be another magnetic state's. r²SCAN gave the host's atoms at the faces moments of up to 0.9 μB, though the crystal isn't a magnet. It tends to overstate metals' magnetism.", "r2SCAN": 4.85, "PBEsol": 4.94, "RPBE": 3.9, "r2SCAN+rVV10": 5.36}, {"member": "(2 1 0)", "note": "No wider cell was searched. From either of two starts, a single point for PBEsol's value kept under half the moments of the state that it repeats, so it may be another magnetic state's. From either of two starts, a single point for RPBE's value kept under half the moments of the state that it repeats, so it may be another magnetic state's. r²SCAN gave the host's atoms at the faces moments of up to 0.83 μB, though the crystal isn't a magnet. It tends to overstate metals' magnetism.", "r2SCAN": 4.7, "PBEsol": 4.8, "RPBE": 3.78, "r2SCAN+rVV10": 5.21}, {"member": "(2 1 1)", "note": "No wider cell was searched.", "r2SCAN": 4.44, "PBEsol": 4.54, "RPBE": 3.54, "r2SCAN+rVV10": 4.94}, {"member": "(3 1 0)", "note": "No wider cell was searched. From either of two starts, a single point for PBEsol's value kept under half the moments of the state that it repeats, so it may be another magnetic state's. From either of two starts, a single point for RPBE's value kept under half the moments of the state that it repeats, so it may be another magnetic state's. The clean slab's relaxation reaches its held middle, whose bonds changed by up to 2.7% and whose forces reach 0.8 eV/Å. So a thicker slab may give a lower work. r²SCAN gave the host's atoms at the faces moments of up to 0.94 μB, though the crystal isn't a magnet. It tends to overstate metals' magnetism. ", "r2SCAN": 4.99, "PBEsol": 5.09, "RPBE": 4.03, "r2SCAN+rVV10": 5.51}], "agreement": {"margin": 0.03, "all methods": {"on_each_member's_sign": {"agree": 7, "disagree": 0}, "on_each_pair's_order": {"agree": 21, "disagree": 0}}, "PBEsol against r2SCAN": {"on_each_member's_sign": {"agree": 7, "disagree": 0}, "on_each_pair's_order": {"agree": 21, "disagree": 0}, "mean_difference": 0.0843, "mean_absolute_difference_as_percent_of_the_mean_size": 1.9, "mean_absolute_difference_in_changes_between_members_as_percent_of_their_mean_size": 2.7}, "RPBE against r2SCAN": {"on_each_member's_sign": {"agree": 7, "disagree": 0}, "on_each_pair's_order": {"agree": 21, "disagree": 0}, "mean_difference": -0.899, "mean_absolute_difference_as_percent_of_the_mean_size": 19.9, "mean_absolute_difference_in_changes_between_members_as_percent_of_their_mean_size": 14.0}, "r2SCAN+rVV10 against r2SCAN": {"on_each_member's_sign": {"agree": 7, "disagree": 0}, "on_each_pair's_order": {"agree": 21, "disagree": 0}, "mean_difference": 0.506, "mean_absolute_difference_as_percent_of_the_mean_size": 11.2, "mean_absolute_difference_in_changes_between_members_as_percent_of_their_mean_size": 1.5}}}, {"quantity": "the peak of the rigid traction, in GPa", "methods_and_checks": ["The work of separation is the energy to part the crystal at a cut, per unit area, and so is the sum of the two new faces' energies. The rigid one moves the two sides apart with no atom relaxed, and the traction is its slope with the opening. r²SCAN relaxed a member in VASP 6.6.1 (a patched build), and any other functional is a single point on its structures, strained to its own lattice but for HSE06 and r²SCAN+rVV10. The main method missed its check against published measurements, most of them taken from abstracts or at second hand: Griffith's toughness was off by 64% (1.3 MPa√m) at the median of 12 measured planes of metallic crystals, and too low in 9, as plastic flow adds to the real one, and the order was right in 60% of the pairs whose measurements differ by over 30%. The plane of lowest toughness was one that is seen to cleave most readily in 36 of 47 crystals."], "members": [{"member": "(1 1 1)", "r2SCAN": 31.5, "PBEsol": 30.2, "RPBE": 26.3, "r2SCAN+rVV10": 32.4}, {"member": "(1 0 0)", "note": "From either of two starts, a single point for PBEsol's value kept under half the moments of the state that it repeats, so it may be another magnetic state's. From either of two starts, a single point for RPBE's value kept under half the moments of the state that it repeats, so it may be another magnetic state's. r²SCAN gave the host's atoms at the faces moments of up to 1.16 μB, though the crystal isn't a magnet. It tends to overstate metals' magnetism.", "r2SCAN": 30.9, "PBEsol": 31.1, "RPBE": 25.8, "r2SCAN+rVV10": 31.9}, {"member": "(1 1 0)", "r2SCAN": 31.4, "PBEsol": 30.7, "RPBE": 26.3, "r2SCAN+rVV10": 32.4}, {"member": "(3 1 1)", "note": "From either of two starts, a single point for r²SCAN's value kept under half the moments of the state that it repeats, so it may be another magnetic state's. From either of two starts, a single point for PBEsol's value kept under half the moments of the state that it repeats, so it may be another magnetic state's. From either of two starts, a single point for RPBE's value kept under half the moments of the state that it repeats, so it may be another magnetic state's. From either of two starts, a single point for r²SCAN+rVV10's value kept under half the moments of the state that it repeats, so it may be another magnetic state's. r²SCAN gave the host's atoms at the faces moments of up to 0.9 μB, though the crystal isn't a magnet. It tends to overstate metals' magnetism.", "r2SCAN": 31.4, "PBEsol": 30.6, "RPBE": 26.2, "r2SCAN+rVV10": 32.3}, {"member": "(2 1 0)", "note": "No wider cell was searched. From either of two starts, a single point for PBEsol's value kept under half the moments of the state that it repeats, so it may be another magnetic state's. From either of two starts, a single point for RPBE's value kept under half the moments of the state that it repeats, so it may be another magnetic state's. r²SCAN gave the host's atoms at the faces moments of up to 0.83 μB, though the crystal isn't a magnet. It tends to overstate metals' magnetism.", "r2SCAN": 31.2, "PBEsol": 30.5, "RPBE": 25.8, "r2SCAN+rVV10": 31.9}, {"member": "(2 1 1)", "note": "No wider cell was searched.", "r2SCAN": 32.1, "PBEsol": 31.1, "RPBE": 26.7, "r2SCAN+rVV10": 33.1}, {"member": "(3 1 0)", "note": "No wider cell was searched. From either of two starts, a single point for PBEsol's value kept under half the moments of the state that it repeats, so it may be another magnetic state's. From either of two starts, a single point for RPBE's value kept under half the moments of the state that it repeats, so it may be another magnetic state's. The clean slab's relaxation reaches its held middle, whose bonds changed by up to 2.7% and whose forces reach 0.8 eV/Å. So a thicker slab may give a lower work. r²SCAN gave the host's atoms at the faces moments of up to 0.94 μB, though the crystal isn't a magnet. It tends to overstate metals' magnetism. ", "r2SCAN": 31.1, "PBEsol": 31.0, "RPBE": 25.9, "r2SCAN+rVV10": 32.1}], "agreement": {"margin": 0.3, "all methods": {"on_each_member's_sign": {"agree": 7, "disagree": 0}, "on_each_pair's_order": {"agree": 4, "disagree": 4, "too_close_to_tell": 13}}, "PBEsol against r2SCAN": {"on_each_member's_sign": {"agree": 7, "disagree": 0}, "on_each_pair's_order": {"agree": 4, "disagree": 4, "too_close_to_tell": 13}, "mean_difference": -0.629, "mean_absolute_difference_as_percent_of_the_mean_size": 2.2, "mean_absolute_difference_in_changes_between_members_as_percent_of_their_mean_size": 139.1}, "RPBE against r2SCAN": {"on_each_member's_sign": {"agree": 7, "disagree": 0}, "on_each_pair's_order": {"agree": 10, "disagree": 0, "too_close_to_tell": 11}, "mean_difference": -5.23, "mean_absolute_difference_as_percent_of_the_mean_size": 16.7, "mean_absolute_difference_in_changes_between_members_as_percent_of_their_mean_size": 32.6}, "r2SCAN+rVV10 against r2SCAN": {"on_each_member's_sign": {"agree": 7, "disagree": 0}, "on_each_pair's_order": {"agree": 9, "disagree": 0, "too_close_to_tell": 12}, "mean_difference": 0.929, "mean_absolute_difference_as_percent_of_the_mean_size": 3.0, "mean_absolute_difference_in_changes_between_members_as_percent_of_their_mean_size": 26.1}}}, {"quantity": "Griffith's toughness at its least, in MPa√m", "methods_and_checks": ["The work of separation is the energy to part the crystal at a cut, per unit area, and so is the sum of the two new faces' energies. The rigid one moves the two sides apart with no atom relaxed, and the traction is its slope with the opening. r²SCAN relaxed a member in VASP 6.6.1 (a patched build), and any other functional is a single point on its structures, strained to its own lattice but for HSE06 and r²SCAN+rVV10. The main method missed its check against published measurements, most of them taken from abstracts or at second hand: Griffith's toughness was off by 64% (1.3 MPa√m) at the median of 12 measured planes of metallic crystals, and too low in 9, as plastic flow adds to the real one, and the order was right in 60% of the pairs whose measurements differ by over 30%. The plane of lowest toughness was one that is seen to cleave most readily in 36 of 47 crystals."], "members": [{"member": "(1 1 1)", "r2SCAN": 0.89}, {"member": "(1 0 0)", "note": "From either of two starts, a single point for PBEsol's value kept under half the moments of the state that it repeats, so it may be another magnetic state's. From either of two starts, a single point for RPBE's value kept under half the moments of the state that it repeats, so it may be another magnetic state's. r²SCAN gave the host's atoms at the faces moments of up to 1.16 μB, though the crystal isn't a magnet. It tends to overstate metals' magnetism.", "r2SCAN": 1.03}, {"member": "(1 1 0)", "r2SCAN": 0.92}, {"member": "(3 1 1)", "note": "From either of two starts, a single point for r²SCAN's value kept under half the moments of the state that it repeats, so it may be another magnetic state's. From either of two starts, a single point for PBEsol's value kept under half the moments of the state that it repeats, so it may be another magnetic state's. From either of two starts, a single point for RPBE's value kept under half the moments of the state that it repeats, so it may be another magnetic state's. From either of two starts, a single point for r²SCAN+rVV10's value kept under half the moments of the state that it repeats, so it may be another magnetic state's. r²SCAN gave the host's atoms at the faces moments of up to 0.9 μB, though the crystal isn't a magnet. It tends to overstate metals' magnetism.", "r2SCAN": 0.99}, {"member": "(2 1 0)", "note": "No wider cell was searched. From either of two starts, a single point for PBEsol's value kept under half the moments of the state that it repeats, so it may be another magnetic state's. From either of two starts, a single point for RPBE's value kept under half the moments of the state that it repeats, so it may be another magnetic state's. r²SCAN gave the host's atoms at the faces moments of up to 0.83 μB, though the crystal isn't a magnet. It tends to overstate metals' magnetism.", "r2SCAN": 0.97}, {"member": "(2 1 1)", "note": "No wider cell was searched.", "r2SCAN": 0.98}, {"member": "(3 1 0)", "note": "No wider cell was searched. From either of two starts, a single point for PBEsol's value kept under half the moments of the state that it repeats, so it may be another magnetic state's. From either of two starts, a single point for RPBE's value kept under half the moments of the state that it repeats, so it may be another magnetic state's. The clean slab's relaxation reaches its held middle, whose bonds changed by up to 2.7% and whose forces reach 0.8 eV/Å. So a thicker slab may give a lower work. r²SCAN gave the host's atoms at the faces moments of up to 0.94 μB, though the crystal isn't a magnet. It tends to overstate metals' magnetism. ", "r2SCAN": 0.97}]}]}